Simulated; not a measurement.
{"formula": "RbCuZrS3", "space_group": "Cmcm", "property": "relaxed structure and ground state", "method": {"name": "BLYP", "program": "dft", "in_general": "The crystal is relaxed with density functional theory in a plane-wave PAW code, using BLYP, a GGA functional, with spin. DFT starts from a learned potential's guess (PET-MAD or PET-OMat) where that lies near the starting structure, and from the starting structure too where the guess goes far. A few collinear magnetic orders are tried wherever a moment survives, and the relaxation keeps the starting symmetry unless such an order lowers it. All this is at 0 K, for perfectly ordered crystals, without zero-point energy, spin–orbit coupling, a Hubbard U or long-range dispersion forces."}, "values": {"volume_Å3_per_atom": 24.69, "density_g_per_cm3": 3.77, "formation_energy_eV_per_atom": -1.331, "band_gap_eV": 0.7, "least_direct_gap_eV": 0.7, "magnetic_order": "none"}, "structure": {"cell": {"a": 3.865, "b": 15.249, "c": 10.051}, "sites": [["Rb", "4c", 0, 0.2577, 0.25], ["Cu", "4c", 0, 0.534, 0.25], ["Zr", "4a", 0, 0, 0], ["S", "4c", 0, 0.9422, 0.25], ["S", "8f", 0, 0.3873, 0.5522]], "relaxed_in": "BLYP", "starting_structure": "a calculated one from the Alexandria database", "before_relaxation": {"space_group": "Cmcm", "cell": {"a": 3.785, "b": 14.941, "c": 9.861}, "sites": [["Rb", "4c", 0, 0.2562, 0.25], ["Cu", "4c", 0, 0.5328, 0.25], ["Zr", "4a", 0, 0, 0], ["S", "4c", 0, 0.94, 0.25], ["S", "8f", 0, 0.385, 0.5535]]}}, "notes_on_the_results": {"notes": ["Relaxed RbCuZrS₃: space group Cmcm, 12 atoms in the primitive cell, 24.69 Å³ per atom, 3.77 g/cm³", "Neighbours: Rb has 8 S (2 at 3.41, 4 at 3.55 and 2 at 3.62 Å). Cu has 4 S (2 at 2.32 and 2 at 2.39 Å) and 4 Zr at 3.21 Å [CuS₄ tetrahedron, angles 108 to 118°]. Zr has 6 S (4 at 2.64 and 2 at 2.66 Å) and 4 Cu at 3.21 Å [ZrS₆ octahedron, angles 86 to 94°]. S1 has 2 Cu at 2.39 Å (108° apart), 2 Zr at 2.66 Å and 2 Rb at 3.41 Å. S2 has 1 Cu at 2.32 Å, 2 Zr at 2.64 Å and 3 Rb (2 at 3.55 and 1 at 3.62 Å). The shortest Rb–Rb distance is 3.87 Å, Cu–Cu 3.87 Å, Zr–Zr 3.87 Å and Rb–Cu 3.92 Å.", "Formation energy: −1.331 eV per atom, from bcc Rb (space group Im-3m), fcc Cu (space group Fm-3m), hcp Zr (space group P6_3/mmc) and orthorhombic S₈ (space group Fddd).", "Magnetism: no moments survive from a start with parallel spins.", "Band gap (BLYP): 0.70 eV, direct, at Γ."]}, "run_times": {"this_calculation": ["The learned potential PET-MAD, first guess at the structure, which DFT may not use (12 atoms): 14 s on 4 vCPUs (Intel Xeon).", "BLYP single point, 3 runs (12 atoms): from 6 s (48 k-points, spin-polarised) to 9 s (160 k-points) on 4 vCPUs (AMD EPYC), summing to 22 s.", "BLYP relaxation (12 atoms, 80 k-points, 6 steps): 14 s on 4 vCPUs (AMD EPYC).", "BLYP single point with band energies (12 atoms, 80 k-points, bands at 99 k-points): 6 s on 16 vCPUs (AMD EPYC).", "BLYP single point with band energies (12 atoms, 80 k-points, bands at 8 k-points): 6 s on 4 vCPUs (AMD EPYC).", "Together these used 5.3 vCPU-minutes."]}}